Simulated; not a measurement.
{"formula": "V2Ni9Sb", "space_group": "P4/mmm", "property": "Bader charges", "method": {"name": "r²SCAN, with Bader's analysis of the density", "program": "our DFT code", "known_error": "In our tests on over 100 crystals, our DFT code's and VASP's mean charges of an element differed by 0.01 e in the median, and by about 0.3 e at most, in perchlorates, where our DFT code's match a calculation with all the electrons."}, "notes": ["Sites are numbered by element in the order of the structure's list, and are given only where an element's atoms differ by 0.05 e or more.", "A Bader charge is not an oxidation state: in a salt it's usually smaller, and in an alloy it also counts how the atoms share the space.", "Our own script averages the atoms' charges, and gives any maximum of the density on a bond between two like atoms of a non-metal or metalloid to those atoms.", "Electrons between the atoms, as in an electride, count as an atom's unless the density has a maximum there.", "The values leave out spin–orbit coupling."], "caution": "The crystal's structure or ground state is in some doubt; see the notes after the results.", "values": {"mean_charges_e": {"V": 1.15, "Ni": -0.28, "Sb": 0.21}, "charges_of_unlike_sites_e": {"Ni1": -0.15, "Ni2": -0.38, "Ni3": -0.33, "Ni4": -0.24}, "mean_basin_volumes_Å3": {"V": 9.2, "Ni": 11.5, "Sb": 16.4}}, "structure": {"cell": {"a": 3.583, "c": 10.747}, "sites": [["V", "2g", 0, 0, 0.3364], ["Ni", "1c", 0.5, 0.5, 0], ["Ni", "2e", 0, 0.5, 0.5], ["Ni", "2h", 0.5, 0.5, 0.3411], ["Ni", "4i", 0, 0.5, 0.1824], ["Sb", "1a", 0, 0, 0]], "relaxed_in": "r²SCAN", "starting_structure": "a calculated one from the Alexandria database"}, "ground_state": {"method": "r²SCAN", "program": "our DFT code", "energy_above_hull_meV_per_atom": 49, "magnetic_order": "antiferromagnetic"}, "notes_on_the_results": {"notes": ["The remaining notes are on the crystal's structure and ground state.", "DFT often gives a metal weak moments that the real one lacks, so this one's may not be real."]}, "run_times": {"this_property": ["Our DFT code, r²SCAN single point with Bader charges (24 atoms, 300 k-points, spin-polarised): 63 s on 16 vCPUs (AMD EPYC)."]}}